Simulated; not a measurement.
{"series": "Knocking Si, kicked with all its shared ligands, off Si₀.₅Ge₀.₅(100)-(2×1), with one H on each dimer atom, along the normal, after a modification (added O)", "what_changes": "the coverage, and with it the site", "about": "These values are gathered from the members' own records, and the series may have further members that aren't given here. A pair of members is compared in the methods that have both. The methods disagree on it if two put it in opposite orders, each by more than any stated margin, and it's otherwise too close to tell if one is within that margin. Signs are counted likewise. A percentage is null where the mean size is within the margin. Agreement between methods doesn't show that they're right.", "quantities": [{"quantity": "the least kick that takes it off, in eV", "methods_and_checks": ["Molecular dynamics in r²SCAN in VASP, on few k-points, with each threshold found to within 3%. Where surfaces are compared, each has one site, chosen for its few bonds to the host, and beside a foreign atom if any is. It needn't be the easiest site. A group's atoms all get the same velocity, and the threshold for a recoil of just one of them could be quite different. A sample was searched again in other functionals. Three thresholds in r²SCAN were checked against electron-beam damage. A threshold's largest part is the energy to free an atom, which was checked by 24 elements' cohesive energies, without zero-point or spin–orbit terms. In r²SCAN those are a mean of 0.36 eV (6%) off, and the differences between elements 0.51 eV (25%), of which 94% have the right sign. The three thresholds meet the marks that were set beforehand, and those differences miss theirs, of 20%. Neither check has a surface of this sort, so it's unchecked."], "members": [{"member": "1 in the cell, or 0.8 per nm²: SiHO from atom 70, with 3 bonds to Ge and Si", "r²SCAN": 10.3}, {"member": "2 in the cell, or 1.6 per nm²: SiO₂ from atom 57, with 4 bonds to Ge and Si", "note": "SiO leaves.", "r²SCAN": 13.0}, {"member": "4 in the cell, or 3.3 per nm²: SiO₂ from atom 63, with 4 bonds to Ge, O and Si", "note": "SiO leaves. After a weaker kick it comes back while moving fast sideways, and might then bounce off.", "r²SCAN": 15.5}, {"member": "8 in the cell, or 6.5 per nm²: SiHO₂ from atom 70, with 3 bonds to Ge, O and Si", "r²SCAN": 15.4}, {"member": "16 in the cell, or 13.1 per nm²: SiO₂(OH)₂ from atom 81, with 2 bonds to Ge and Si", "note": "SiO(OH)₂ leaves. Its own record lists doubts.", "r²SCAN": 12.1}, {"member": "24 in the cell, or 19.6 per nm²: SiO₃(OH) from atom 65, with 3 bonds to Ge and Si", "note": "SiO₂(OH) leaves. Its own record lists doubts.", "r²SCAN": 23.4}]}, {"quantity": "the frozen removal energy, in eV", "methods_and_checks": ["In VASP, on few k-points. The energy to take the kicked atoms far away with every atom frozen, theirs and the slab's, as single points on the r²SCAN structure. The slab and the free atoms are each neutral, and each the lowest that a few starting spins led to. The other methods start from r²SCAN's electronic states, and only rVV10 has long-range dispersion. Nothing relaxes, so it's more than a desorption energy. It can't be measured."], "members": [{"member": "1 in the cell, or 0.8 per nm²: SiHO from atom 70, with 3 bonds to Ge and Si", "r²SCAN": 7.35, "r²SCAN+rVV10": 7.55, "PBEsol": 7.24, "RPBE": 6.24, "HSE06": 7.53}, {"member": "2 in the cell, or 1.6 per nm²: SiO₂ from atom 57, with 4 bonds to Ge and Si", "r²SCAN": 11.62, "r²SCAN+rVV10": 11.88, "PBEsol": 11.51, "RPBE": 9.98, "HSE06": 11.89}, {"member": "4 in the cell, or 3.3 per nm²: SiO₂ from atom 63, with 4 bonds to Ge, O and Si", "r²SCAN": 13.3, "r²SCAN+rVV10": 13.56, "PBEsol": 12.77, "RPBE": 11.1, "HSE06": 13.66}, {"member": "8 in the cell, or 6.5 per nm²: SiHO₂ from atom 70, with 3 bonds to Ge, O and Si", "r²SCAN": 12.19, "r²SCAN+rVV10": 12.42, "PBEsol": 11.58, "RPBE": 10.23, "HSE06": 12.5}, {"member": "16 in the cell, or 13.1 per nm²: SiO₂(OH)₂ from atom 81, with 2 bonds to Ge and Si", "note": "Its own record lists doubts.", "r²SCAN": 10.28, "r²SCAN+rVV10": 10.53, "PBEsol": 10.24, "RPBE": 9.04, "HSE06": 10.21}, {"member": "24 in the cell, or 19.6 per nm²: SiO₃(OH) from atom 65, with 3 bonds to Ge and Si", "note": "Its own record lists doubts.", "r²SCAN": 14.32, "r²SCAN+rVV10": 14.7, "PBEsol": 14.1, "RPBE": 12.32, "HSE06": 14.3}], "agreement": {"margin": 0.1, "all methods": {"on_each_member's_sign": {"agree": 6, "disagree": 0}, "on_each_pair's_order": {"agree": 14, "disagree": 0, "too_close_to_tell": 1}}, "r²SCAN+rVV10 against r²SCAN": {"on_each_member's_sign": {"agree": 6, "disagree": 0}, "on_each_pair's_order": {"agree": 15, "disagree": 0}, "mean_difference": 0.263, "mean_absolute_difference_as_percent_of_the_mean_size": 2.3, "mean_absolute_difference_in_changes_between_members_as_percent_of_their_mean_size": 2.2}, "PBEsol against r²SCAN": {"on_each_member's_sign": {"agree": 6, "disagree": 0}, "on_each_pair's_order": {"agree": 14, "disagree": 0, "too_close_to_tell": 1}, "mean_difference": -0.27, "mean_absolute_difference_as_percent_of_the_mean_size": 2.3, "mean_absolute_difference_in_changes_between_members_as_percent_of_their_mean_size": 9.5}, "RPBE against r²SCAN": {"on_each_member's_sign": {"agree": 6, "disagree": 0}, "on_each_pair's_order": {"agree": 15, "disagree": 0}, "mean_difference": -1.69, "mean_absolute_difference_as_percent_of_the_mean_size": 14.7, "mean_absolute_difference_in_changes_between_members_as_percent_of_their_mean_size": 18.1}, "HSE06 against r²SCAN": {"on_each_member's_sign": {"agree": 6, "disagree": 0}, "on_each_pair's_order": {"agree": 15, "disagree": 0}, "mean_difference": 0.172, "mean_absolute_difference_as_percent_of_the_mean_size": 1.8, "mean_absolute_difference_in_changes_between_members_as_percent_of_their_mean_size": 7.3}}}]}